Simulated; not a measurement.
{"formula": "BaPdIn2Sn", "space_group": "I4mm", "property": "orbital make-up of the electronic states", "method": {"name": "r²SCAN, with Löwdin's projections of the states", "program": "our DFT code", "known_error": "In our tests on 61 crystals, our DFT code and VASP agreed within 0.05 eV on a centre and 1 point on a share nine times in ten, but another choice of orbitals often changes a share by 10 to 60% of itself, and typically moves a centre by 0.1 eV, or by 0.3 for an early metal's d and 0.7 for a metal's p."}, "notes": ["Our DFT code projects the states on free atoms' orbitals, made orthogonal by Löwdin's method, and our own script averages over energy, so counts and shares are approximate.", "A shell's centre is the mean energy of the middle 80% of its filled states, over all its element's atoms, and its marks are the means around their 10% and 90% points. Its count includes its share of the bonds, so a formally empty shell has one too.", "Energies are from the Fermi level, and states are counted down to −12 eV, or −17 for Ba 5p, In 5s, In 5p, Sn 5s and Sn 5p. A shell may have gaps between its marks, so its centre is a mean and needn't be a level. Weight in a distant band can pull a mark far out, and the centre too.", "Densities of states are of both spins, and are converged to about 5%, except beside narrow peaks and in dips. Those at the Fermi level are averaged over about 0.1 eV, so beside a steep edge they take in its tail.", "The rest of the states lies in shells that aren't named, such as most elements' outer s, or in no orbital, as between the atoms. Most metals' empty p shells aren't projected on, so their neighbours' counts and shares take in part of that weight.", "The empty d shell of Ba is projected on for the shares, and not for the counts.", "The d shell of Ba is wide enough to take in part of the neighbours' states, so its weight at the Fermi level can be too high.", "These states are calculated without spin–orbit coupling, which would split Ba 5p, In 5p and Sn 5p."], "structure": {"cell": {"a": 4.792, "c": 11.825}, "sites": [["Ba", "2a", 0, 0, 0], ["Pd", "2a", 0, 0, 0.366], ["In", "4b", 0, 0.5, 0.2578], ["Sn", "2a", 0, 0, 0.5929]], "relaxed_in": "r²SCAN", "starting_structure": "a calculated one from the Open Quantum Materials Database"}, "values": {"filled_shells": {"Ba 5p": {"electrons_per_atom": 6.0, "centre_eV": -13.72, "lower_mark_eV": -13.8, "upper_mark_eV": -13.2}, "Pd 4d": {"electrons_per_atom": 9.4, "centre_eV": -3.01, "lower_mark_eV": -4.0, "upper_mark_eV": -1.9}, "In 5s": {"electrons_per_atom": 1.3, "centre_eV": -5.28, "lower_mark_eV": -8.3, "upper_mark_eV": -1.3}, "In 5p": {"electrons_per_atom": 2.1, "centre_eV": -2.84, "lower_mark_eV": -7.7, "upper_mark_eV": -0.5}, "Sn 5s": {"electrons_per_atom": 1.5, "centre_eV": -7.12, "lower_mark_eV": -8.8, "upper_mark_eV": -3.2}, "Sn 5p": {"electrons_per_atom": 3.0, "centre_eV": -2.31, "lower_mark_eV": -6.2, "upper_mark_eV": -0.6}}, "states_at_the_fermi_level_per_eV_per_atom": 0.41, "mean_states_per_eV_per_atom_in_ranges_from_the_fermi_level": {"−1.5 to 0 eV": 0.52, "−0.3 to 0 eV": 0.41, "0 to 0.3 eV": 0.4, "0 to 1.5 eV": 0.33}, "shares_at_the_fermi_level_percent": {"In 5p": 33, "Sn 5p": 20, "Ba 5d": 20, "Pd 4d": 10, "In 5s": 10, "Sn 5s": 1, "the rest": 6}, "states_at_the_fermi_level_per_eV_per_atom_of_its_element": {"Ba 5d": 0.41, "Pd 4d": 0.2, "In 5s": 0.096, "In 5p": 0.33, "Sn 5s": 0.027, "Sn 5p": 0.41}}, "ground_state": {"method": "r²SCAN", "program": "our DFT code", "energy_above_hull_meV_per_atom": 0, "magnetic_order": "none"}, "notes_on_the_results": {"notes": ["Within 1.5 eV of the Fermi level the density of states, per eV and atom and averaged over about 0.1 eV, is highest (0.75) at −1.00 eV. Within 1.5 eV of the Fermi level it is lowest (0.19) at +1.30 eV."]}, "run_times": {"this_property": ["Our DFT code, r²SCAN single point with density of states, 2 runs (5 atoms, 8×8×8 k-mesh, 15×15×15 k-mesh for the density of states): 48 s to 2.0 min each on 4 vCPUs (AMD EPYC).", "Of these, the runs added for the analysis of the shells used 7.9 vCPU-minutes.", "Of these, the runs added for the analysis of the Fermi level used 3.2 vCPU-minutes."]}}